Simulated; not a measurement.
{"property": "core-level binding energies and their shifts (XPS)", "molecule": "MeCpH", "molecule_name": "1-methylcyclopentadiene", "structure_from": "One conformer of a single free molecule, which r²SCAN+rVV10 in our DFT code relaxed from the learned potential OrbMol's. Some such vapours are largely dimers, and some of these compounds may never have been made.", "series": ["Core levels of the cyclopentadienes, as free molecules, changing the alkyl groups"], "definition": "A binding energy is the energy that takes one electron out of that atom's core shell, with the other electrons relaxed and the nuclei held, as in the main line of an X-ray photoelectron spectrum (XPS). It counts from the vacuum level. A shift is this line less the other, so that a positive one is a higher binding energy. Its initial-state part is the change in the depth of the shell's Kohn–Sham level without a hole, and its final-state part is the rest, which is negative where the hole is better screened. Satellites, multiplets and vibrations are left out.", "method": "Plane-wave PAW DFT in VASP 6.6.1, in r²SCAN, HSE06, RPBE and PBEsol, all on that one structure, with a cutoff of 450 eV, real-space projectors, Gaussian smearing of 0.05 eV and a cube 16 Å wide, with the Coulomb kernel cut off. The PAW files are C and H. Each energy is the difference of two self-consistent total energies, with and without the hole (ΔSCF). The hole is spherical and has no spin, and the rest of the core is frozen. The runs have no spin. The electron leaves the molecule. With a hole the bands' fillings are held, with few or no empty bands, so VASP's warnings of too few bands and of their order are expected. The energy is minimised until a step gains under 3 meV, or for at most 40 steps (twice, if those still gain over 30), in PBEsol from the ground state's orbitals, and then in each other functional from the last one's. That aims at the state which grows out of the ground state, though where the hole pulls an empty level down, electrons can drift into it. Charges are Bader's, from critic2, and count the hole's own. They're only a rough guide to a shift, since a hole makes its atom's basin swell, and the border between two atoms of one element moves easily.", "scale": "The calculation gives only differences, so each functional is made to match one measured line of each element, which no shift depends on: C 1s at 290.84 eV in CH4 gas (as given by Wang and Chong, 2025).", "known_errors": "Our lab check was on free molecules. r²SCAN missed 90 measured shifts between two gases or two atoms of one by 0.14 eV on average, or 7% of their mean size (HSE06 by 0.16 eV, RPBE by 0.21 eV and PBEsol by 0.17 eV), and by 0.8 at most, and had the right sign in 86 of the 86 of 0.2 eV or more. That met our own marks. On the molecules by which we chose the PAW files, r²SCAN's shifts differed on average from those of all-electron PySCF, whose whole core relaxes, by 0.05 eV for C (1%; 10 molecules; 0.03 eV in the final-state part alone). A line also depends on its structure: bonds 0.02 Å shorter moved one molecule's Hf 4f by 0.22 eV.", "second_code": "PySCF repeated the shifts on the same structures, also with a spherical hole that has no spin, but always in the line's own shell, and with the whole core relaxed. Its r²SCAN has all electrons, scalar relativity (X2C), and Dyall's triple-zeta basis, with its core functions on the hole's atom. That missed 84 of our check's measured shifts by 0.14 eV on average, or 7%, where VASP's r²SCAN missed them by 0.13. Its CCSD(T) correlates the valence of a Hartree–Fock state, in which our own script holds the hole as a fixed potential. It has no relativity, and def2-TZVP, which is uncontracted on the hole's atom. That missed 59 of our check's measured shifts by 0.07 eV on average, or 3%, where VASP's r²SCAN missed them by 0.10.", "lines": [{"line": "C 1s", "atom": "C1", "which_is": "C bonded to 3 H and C", "atoms_like_it_with_itself": 1, "bond_lengths_ang": {"H": [1.09, 1.09, 1.09], "C": [1.49]}, "binding_energy_eV": {"r²SCAN": 290.71, "HSE06": 290.73, "RPBE": 290.66, "PBEsol": 290.73}, "shifts": [{"from": "free CH4's C bonded to 4 H", "eV": {"r²SCAN": -0.13, "HSE06": -0.12, "RPBE": -0.18, "PBEsol": -0.11}, "initial-state_part_in_r²SCAN_eV": 0.5, "final-state_part_in_r²SCAN_eV": -0.63}], "that_shift_in_PySCF": {"eV": {"r²SCAN": -0.13, "CCSD(T)": -0.1}}, "in_r²SCAN": {"bader_charge_without_and_with_the_hole_e": [0.0, -1.11]}}, {"line": "C 1s", "atom": "C2", "which_is": "C bonded to 3 C", "atoms_like_it_with_itself": 1, "bond_lengths_ang": {"C": [1.35, 1.49, 1.5]}, "binding_energy_eV": {"r²SCAN": 290.05, "HSE06": 290.12, "RPBE": 289.99, "PBEsol": 290.21}, "shifts": [{"from": "free CH4's C bonded to 4 H", "eV": {"r²SCAN": -0.79, "HSE06": -0.72, "RPBE": -0.85, "PBEsol": -0.63}, "initial-state_part_in_r²SCAN_eV": 0.68, "final-state_part_in_r²SCAN_eV": -1.47}], "that_shift_in_PySCF": {"eV": {"r²SCAN": -0.81, "CCSD(T)": -0.73}}, "in_r²SCAN": {"bader_charge_without_and_with_the_hole_e": [-0.14, -1.16]}}, {"line": "C 1s", "atom": "C3", "which_is": "C bonded to H and 2 C", "atoms_like_it_with_itself": 1, "bond_lengths_ang": {"H": [1.08], "C": [1.35, 1.46]}, "binding_energy_eV": {"r²SCAN": 289.9, "HSE06": 289.96, "RPBE": 289.85, "PBEsol": 290.0}, "shifts": [{"from": "free CH4's C bonded to 4 H", "eV": {"r²SCAN": -0.94, "HSE06": -0.88, "RPBE": -0.99, "PBEsol": -0.84}, "initial-state_part_in_r²SCAN_eV": 0.29, "final-state_part_in_r²SCAN_eV": -1.23}], "that_shift_in_PySCF": {"eV": {"r²SCAN": -0.95, "CCSD(T)": -0.82}}, "in_r²SCAN": {"bader_charge_without_and_with_the_hole_e": [0.04, -1.23]}}, {"line": "C 1s", "atom": "C4", "which_is": "C bonded to H and 2 C", "atoms_like_it_with_itself": 1, "bond_lengths_ang": {"H": [1.08], "C": [1.35, 1.46]}, "binding_energy_eV": {"r²SCAN": 290.12, "HSE06": 290.2, "RPBE": 290.06, "PBEsol": 290.21}, "shifts": [{"from": "free CH4's C bonded to 4 H", "eV": {"r²SCAN": -0.72, "HSE06": -0.65, "RPBE": -0.78, "PBEsol": -0.63}, "initial-state_part_in_r²SCAN_eV": 0.41, "final-state_part_in_r²SCAN_eV": -1.13}], "that_shift_in_PySCF": {"eV": {"r²SCAN": -0.72, "CCSD(T)": -0.6}}, "in_r²SCAN": {"bader_charge_without_and_with_the_hole_e": [-0.07, -1.2]}}, {"line": "C 1s", "atom": "C5", "which_is": "C bonded to H and 2 C", "atoms_like_it_with_itself": 1, "bond_lengths_ang": {"H": [1.08], "C": [1.35, 1.5]}, "binding_energy_eV": {"r²SCAN": 289.71, "HSE06": 289.79, "RPBE": 289.68, "PBEsol": 289.85}, "shifts": [{"from": "free CH4's C bonded to 4 H", "eV": {"r²SCAN": -1.13, "HSE06": -1.05, "RPBE": -1.16, "PBEsol": -0.99}, "initial-state_part_in_r²SCAN_eV": 0.34, "final-state_part_in_r²SCAN_eV": -1.47}], "that_shift_in_PySCF": {"eV": {"r²SCAN": -1.14, "CCSD(T)": -0.96}}, "in_r²SCAN": {"bader_charge_without_and_with_the_hole_e": [-0.06, -1.18]}}, {"line": "C 1s", "atom": "C6", "which_is": "C bonded to 2 H and 2 C", "atoms_like_it_with_itself": 1, "bond_lengths_ang": {"H": [1.1, 1.1], "C": [1.5, 1.5]}, "binding_energy_eV": {"r²SCAN": 290.72, "HSE06": 290.76, "RPBE": 290.68, "PBEsol": 290.79}, "shifts": [{"from": "free CH4's C bonded to 4 H", "eV": {"r²SCAN": -0.12, "HSE06": -0.08, "RPBE": -0.16, "PBEsol": -0.05}, "initial-state_part_in_r²SCAN_eV": 0.69, "final-state_part_in_r²SCAN_eV": -0.81}], "that_shift_in_PySCF": {"eV": {"r²SCAN": -0.12, "CCSD(T)": -0.14}}, "in_r²SCAN": {"bader_charge_without_and_with_the_hole_e": [-0.03, -1.12]}}], "agreement_of_the_functionals": {"shifts_whose_sign_they_agree_on": 5, "shifts_whose_sign_they_disagree_on": 0, "other_shifts_within_0.1_eV_of_zero_in_one_or_more": 1, "their_mean_span": "0.15 eV, or 23% of the shifts' mean size"}, "structure": {"about": "In Å. The atoms with lines are numbered.", "atoms": ["C1 0.00 0.00 0.00", "C2 1.47 0.04 0.18", "C3 2.29 1.12 0.17", "C4 3.67 0.69 0.39", "C5 3.71 -0.64 0.54", "C6 2.32 -1.18 0.42", "H -0.41 1.00 -0.16", "H -0.28 -0.62 -0.86", "H -0.50 -0.44 0.87", "H 1.98 2.14 0.03", "H 4.52 1.36 0.43", "H 4.58 -1.25 0.71", "H 2.22 -1.90 -0.40", "H 2.00 -1.72 1.32"]}, "run_times": ["a molecule's ground state and core hole in PySCF, in r²SCAN, 6 runs (14 atoms): 124 to 185 s each on 16 vCPUs (AMD EPYC, Intel Xeon).", "a molecule's ground state and core hole in PySCF, in CCSD(T), 6 runs (14 atoms): 934 to 1,131 s each on 16 vCPUs (AMD EPYC, Intel Xeon)."]}